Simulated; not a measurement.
{"formula": "Rb2Pu3TiO12", "space_group": "R-3", "property": "relaxed structure and formation energy", "method": {"name": "r²SCAN+U (U = 1 eV on Pu and 1.4 eV on Ti)", "program": "dft", "known_error": "On 18 oxides and halides of Np and Pu in our tests, each left out of the fit of its elements' energies, it missed measured formation enthalpies by 0.04 eV per atom on average, but, partly against estimated enthalpies, it put some halides 0.05 to 0.27 too low."}, "notes": ["A learned potential took the relaxation's first steps, and DFT finished it. No distortion of lower symmetry was looked for, except any that an order of spins or orbitals brings, so the crystal may be unstable against one.", "The values with spin–orbit coupling rest on a further run, with no atom moved and the spins started along c. All the others leave it out.", "The hull is built from a list of measured and predicted phases of these elements, in the same method. Most of those were relaxed by a learned potential and then loosely by DFT, which in a few left the potential's cell as it was.", "The energies of the metals with a U, and of O₂, F₂ and Cl₂, each have a shift that is fitted to measured formation enthalpies.", "The density takes Pu's mass number as 244.", "A label such as O1 counts that element's sites, in the structure's order.", "The formation energy is relative to bcc Rb, Pu's fitted energy, Ti's fitted energy and O₂'s fitted energy.", "Our list of phases has no other structure of this formula, so none was compared.", "The moments on plutonium are the spins alone, without the orbital moment, which opposes the spin and is usually as large or larger. The real moments on plutonium, and their order, may be quite different, or they may vanish.", "Plutonium has no stable isotope, so this crystal is radioactive.", "The formation energy isn't corrected for spin–orbit coupling.", "In our tests on NpO₂ and PuO₂, the gap in r²SCAN+U was 0.9 to 1.4 eV too narrow (against the measured gaps in McCleskey et al., J. Appl. Phys. 113, 013515, 2013).", "r²SCAN+U can choose the wrong magnetic order, or give one to a crystal that really has none."], "caution": "Some of these results are doubtful; see the notes after them.", "values": {"formation_energy_eV_per_atom": -2.614, "energy_above_hull_meV_per_atom": 114, "band_gap_eV": 1.26, "gap_is_direct": false, "least_direct_gap_eV": 1.34, "density_g_per_cm3": 6.15, "volume_Å3_per_atom": 17.13, "magnetic_order": "ferromagnetic", "kind_of_order_is_decided_in_this_method": true, "net_moment_μB_per_formula_unit": 6.0, "band_gap_with_spin_orbit_eV": 1.16, "dimensions_of_bonding": 3, "is_polar": false, "nearest_neighbours_Å": {"Pu–O": 1.92, "Ti–O": 1.95, "Rb–O": 3.27}, "neighbours": {"Rb": "12 O (9 at 3.27 to 3.33 and 3 at 3.78 Å) [6 more O at 4.15 to 4.17 Å]", "Pu": "6 O (2 at 1.92, 2 at 1.99 and 2 at 2.33 Å) [PuO₆ octahedron, uneven bonds, angles 84 to 96°]", "Ti": "6 O at 1.95 Å [TiO₆ octahedron]", "O1": "2 Pu at 1.92 and 2.33 Å (131° apart) and 2 Rb at 3.32 and 3.33 Å", "O2": "1 Ti at 1.95 Å, 1 Pu at 1.99 Å and 2 Rb at 3.27 and 3.78 Å"}, "shortest_distances_of_other_pairs_Å": {"Pu–Ti": 3.71, "Pu–Pu": 3.88}, "lowest_mixture_of_other_formulas": [{"formula": "Rb2Pu2O7", "space_group": "P-1", "share_of_atoms": 0.509, "formation_energy_eV_per_atom": -2.572, "structure_is_by_analogy": true}, {"formula": "PuO2", "space_group": "Fm-3m", "share_of_atoms": 0.222, "formation_energy_eV_per_atom": -3.613, "structure_is_from": "the Materials Project"}, {"formula": "Rb2Ti6O13", "space_group": "C2/m", "share_of_atoms": 0.194, "formation_energy_eV_per_atom": -3.162, "structure_is_from": "the Materials Project"}, {"formula": "O2", "share_of_atoms": 0.074}], "energy_above_that_mixture_meV_per_atom": 114}, "structure": {"cell": {"a": 7.752, "c": 17.776}, "sites": [["Rb", "6c", 0, 0, 0.3602], ["Pu", "9d", 0.5, 0, 0.5], ["Ti", "3a", 0, 0, 0], ["O", "18f", 0.0759, 0.5091, 0.868], ["O", "18f", 0.0938, 0.5723, 0.6055]], "relaxed_in": "r²SCAN+U (U = 1 eV on Pu and 1.4 eV on Ti)", "before_relaxation": {"source": "a calculated one from the Alexandria database", "space_group": "R-3m", "cell": {"a": 7.81, "c": 17.9}, "sites": [["Rb", "6c", 0, 0, 0.3672], ["Pu", "9d", 0.5, 0, 0.5], ["Ti", "3a", 0, 0, 0], ["O", "18h", 0.1211, 0.8789, 0.939], ["O", "18h", 0.1271, 0.8729, 0.1956]]}}, "notes_on_the_results": {"notes": ["The crystal's relaxation began in space group R-3m with 18 atoms in the primitive cell, and didn't keep that symmetry.", "Through its 6 O, Pu shares corners with 4 Pu (Pu–O–Pu 131°) and 2 Ti. Through its 6 O, Ti shares corners with 6 Pu. That count leaves out Rb.", "Occupations of the f and d shells' natural orbitals, out of 1 for each spin, with U = 1 eV on Pu and 1.4 eV on Ti: Pu, majority 0.99, 0.98, 0.57, 0.48, 0.26, 0.19, 0.16 and minority 0.39, 0.32, 0.18, 0.15, 0.13, 0.09, 0.00; Ti, majority 0.29 × 2, 0.17 × 3 and minority 0.29 × 2, 0.16 × 3. These 5f orbitals are found without spin–orbit coupling, which would mix them, so the real states are combinations of them.", "The electrons with a U may settle in several states, and this is the lowest that a search found in this cell. The orbitals with a U have less symmetry than the starting structure, and the atoms were free to follow. An order of f orbitals can distort a crystal far more here than it really does.", "The band gap is indirect, from a point near k = (0.28, 0.11, 0.17) to the zone-boundary point k = (0, 0, 1.5). Both edges of the gap belong to the majority spin. The least direct gap within one spin lies at the zone-boundary point k = (0, 0.5, 1). Here k is in the reciprocal axes of the conventional cell."]}, "run_times": {"relaxation_and_ground_state": ["The learned potential PET-OMat, first guess at the structure, which DFT may not use (18 atoms): 14 s on 4 vCPUs (AMD EPYC).", "r²SCAN+U single point, 9 runs (18 atoms): from 20 s (3×3×3 k-mesh, light settings) to 53 s (3×3×3 k-mesh, spin-polarised) on 4 vCPUs (Intel Xeon), summing to 6.0 min.", "r²SCAN+U single point, 11 runs (spin-polarised): from 9 s (18 atoms, 3×3×3 k-mesh, light settings) to 6.6 min (72 atoms, 49 k-points) on 16 vCPUs, summing to 16 min.", "r²SCAN+U search for the lowest filling of the orbitals, 3 runs (18 atoms, 2×2×2 k-mesh, spin-polarised, light settings): 21 s to 4.3 min each on 4 vCPUs (Intel Xeon), summing to 5.2 min.", "r²SCAN+U relaxation, 2 runs (18 atoms, spin-polarised): 51 s (3×3×3 k-mesh, 5 steps) and 6.2 min (4×4×4 k-mesh, 15 steps) on 16 vCPUs (Intel Xeon).", "r²SCAN+U single point with band energies, 2 runs (18 atoms, 196 k-points, spin-polarised): 43 s (bands at 48 k-points) and 62 s (bands at 26 k-points) on 16 vCPUs (Intel Xeon).", "r²SCAN+U single point with band energies (18 atoms, 3×3×3 k-mesh, bands at 11 k-points, spin-polarised): 1.7 min on 4 vCPUs (Intel Xeon).", "r²SCAN+U+SOC single point with band energies (18 atoms, 3×3×3 k-mesh, bands at 11 k-points): 1.9 min on 16 vCPUs (Intel Xeon).", "Together these used 8.1 vCPU-hours."]}}